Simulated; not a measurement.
{"formula": "Fe2GeO4", "space_group": "I4_1/a", "property": "surface energy and band edges", "of": {"face": "(0 0 1)", "terminations": ["Ge, with Fe2O4 at 1.06 Å beneath it as cut", "Fe2O4, with Ge at 1.06 Å beneath it as cut"]}, "method": {"name": "r²SCAN+U (U = 2.5 eV on Fe) on a slab", "program": "dft"}, "notes": ["Those differ slightly, which adds to the error of any difference between the runs, and can by itself fail a check.", "The cut breaks 11.3 Fe–O (2.15 Å) and 5.6 Ge–O (1.78 Å) bonds per nm², for the two new faces together.", "The slab's two sides differ, so its energy and stress are their means, and any pair of numbers is in the order of the terminations.", "In the slab's middle, the orbitals that have a U started from the crystal's own filling. Near its faces they went on from a thinner slab's, which had started from that too. The free atoms were slightly shaken. The outer ions' other fillings weren't searched, and one may lie lower.", "The slab is bare and stoichiometric. A learned potential (PET-OMat) chose its cut and starting positions, from which r²SCAN+U relaxed it, with its middle held.", "The remaining notes are on the crystal's structure and ground state.", "In our tests on oxides, the gap in r²SCAN with a U missed measured ones by 0.5 eV on average, and was about as often too wide as too narrow.", "r²SCAN+U can choose the wrong magnetic order, or give one to a crystal that really has none.", "With a U, an order of the d orbitals can distort a crystal far more than it really does."], "caution": "Some of these results are doubtful; see the notes after them.", "structure": {"origin_choice": 2, "cell": {"a": 5.953, "c": 8.469}, "sites": [["Fe", "8c", 0, 0, 0], ["Ge", "4b", 0, 0.25, 0.625], ["O", "16f", 0.0054, 0.0062, 0.7463]], "relaxed_in": "r²SCAN+U (U = 2.5 eV on Fe)", "starting_structure": "a measured one from the Crystallography Open Database", "slab": {"atoms": 140, "thickness_A": 21.2, "surface_cell": {"a": 8.43, "b": 8.41, "gamma": 89.9}}}, "values": {"mean_surface_energy_J_per_m2": null, "ionisation_energy_eV": null, "electron_affinity_eV": null}, "ground_state": {"method": "r²SCAN+U", "program": "dft", "energy_above_hull_meV_per_atom": 0, "magnetic_order": "antiferromagnetic"}, "notes_on_the_results": {"notes": ["The slab, or the cell that it's set against, may not have kept the crystal's state of spins and orbitals, since the slab has under a quarter of that cell's gap. So its figures are unreliable, and none is given as a value.", "The remaining notes are on the crystal's structure and ground state.", "The crystal's structure is within 0.1 Å of space group Fd-3m.", "The crystal's relaxation began in space group Fd-3m with 14 atoms in the primitive cell, and didn't keep that symmetry.", "Learned potentials relaxed some other structures of this formula and put them higher, and DFT didn't calculate them, so one may still be lower.", "The lowest calculated mixture of competing phases rests on the fitted energy of Fe, with which that metal's compounds are usually off by 0.1 eV for each of its atoms, and seldom by over 0.3. Alloys and other metal-rich compounds of Fe are left out in r²SCAN+U, and one of them might lower the mixture."], "on_the_method": {"known_error": "None applies, since it gives no value."}}, "run_times": {"this_property": ["The learned potential PET-OMat, first guess at the structure, which DFT may not use (28 atoms): 8 s on 4 vCPUs (Intel Xeon).", "The learned potential PET-OMat, screening and relaxations of candidate slabs, 4 runs: from 91 s (at most 96 atoms, 1 face) to 7.9 min (at most 200 atoms, 7 faces) on 16 vCPUs (AMD EPYC), summing to 16 min.", "r²SCAN+U single point, 28 runs (spin-polarised): from 18 s (28 atoms, 54 k-points) to 31 min (140 atoms, 8 k-points, cell with vacuum) on 16 vCPUs (AMD EPYC), summing to 2.7 h.", "r²SCAN+U single point, 2 runs (140 atoms, spin-polarised, cell with vacuum): 63 min (49 k-points) and 1.9 h (60 k-points) on 32 vCPUs.", "r²SCAN+U relaxation in a fixed cell, 16 runs (spin-polarised): from 84 s (28 atoms, 40 k-points, 5 steps) to 23 min (84 atoms, 6 k-points, cell with vacuum, 13 steps) on 16 vCPUs (AMD EPYC), summing to 2.6 h.", "r²SCAN+U single point with band energies, 6 runs (spin-polarised): from 15 s (28 atoms, 30 k-points, bands at 1 k-point) to 20 min (140 atoms, 16 k-points, bands at 20 k-points, cell with vacuum) on 16 vCPUs (AMD EPYC), summing to 62 min.", "HSE06 single point with band energies (28 atoms, 30 k-points, bands at 3 k-points, spin-polarised): 2.8 min on 16 vCPUs (AMD EPYC).", "PBEsol+U single point, 2 runs (28 atoms, 8 k-points, spin-polarised): 8 to 13 s each on 4 vCPUs (Intel Xeon).", "PBEsol+U search for the lowest filling of the orbitals (28 atoms, 8 k-points, spin-polarised, light settings): 75 s on 4 vCPUs (Intel Xeon).", "HSE06 single point with band energies (28 atoms, 30 k-points, bands at 3 k-points, spin-polarised): 12 min on 16 vCPUs (AMD EPYC).", "HSE06 single point, with its SCF unconverged, 2 runs (84 atoms, 4 k-points, spin-polarised, cell with vacuum): 24 to 35 min each on 32 vCPUs (AMD EPYC).", "HSE06 single point, with its SCF unconverged, 4 runs (56 atoms, 9 k-points, spin-polarised, cell with vacuum): 9.7 to 21 min each on 16 vCPUs (AMD EPYC), summing to 61 min.", "r²SCAN+U single point (84 atoms, 100 k-points, spin-polarised, cell with vacuum): 3.4 h on 32 vCPUs (Intel Xeon).", "Together these used 358 vCPU-hours.", "These runs were for 7 cuts of its faces together."]}}